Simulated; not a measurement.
{"material": "amorphous SiO₂/largely crystalline HfO₂ with an oxide layer of 75% Gd and 25% Ra", "family": "dipole layers between amorphous silica and largely crystalline hafnia", "design": {"dopant": "Gd", "codopant": "Ra", "share": 25}, "added_cations_1e14_per_cm2": {"Gd": 5.44, "Ra": 1.81}, "method": "Learned potentials made this structure. NEP89 quenched the two films, and PET-MAD relaxed them, and then, with every mass set to 25 u, melted the middle of the stack at 5000 K, held it at 3200 K for 4.5 ps, cooled it to 1400 K in 9 ps and then to 100 K, and relaxed it. r²SCAN in VASP at 420 eV (PAW, Γ point, dipole correction) then relaxed it for up to 12 steps, towards 0.12 eV/Å. Atoms tagged 0 stayed where the potentials put them, and those tagged 2 moved as one body. A threshold shift is the vacuum step of a blank, which is the same stack with a layer of HfO₂, less this stack's. The learned potential is poor for open 4f shells, so it melted Y in place of Gd, and only the DFT relaxation tells the two apart. There Gd is trivalent, with its 4f electrons held in the core, so their levels are left out of the gap. Our DFT code has no PAW file of Eu, Gd or Yb with 4f in the core, so VASP calculated these cells. The undoped ones are our DFT code's.", "check_against_measurements": "This method missed its check: for six elements, differences between mean shifts were 0.32 V off, where 0.25 was allowed and predicting no change gives 0.44. That supports a large change's direction, and not its size. The other quantities are unchecked. Measured with Gd alone, in other stacks: about −0.35 V from a cap of unknown dose, though +0.11 V without the gate's silicon overlayer (Caraveo-Frescas et al., Applied Physics Letters, 2012). No measured shift was compared for Ra.", "limits": "There is no silicon channel, gate metal or fixed charge, and the layer was put at the interface by hand. The potentials have no explicit long-range electrostatics. PET-MAD's energies favour large dipoles more than r²SCAN's do, so it probably exaggerates differences between layers. The slab's free faces can set its gap. The melt's height is fixed by an assumed volume for each oxide, which the added thickness mostly repeats.", "note": "This is one small glass. Its step scatters from glass to glass by 0.6 to 1.2 V, depending on the layer, so only the mean of many is a prediction. A state's shares are of its weight inside VASP's PAW spheres, and another division would give other shares.", "zero_of_the_shifts": "The blank only adds HfO₂ to HfO₂, which should shift nothing, yet its vacuum step lies 0.26 ± 0.05 V from that of the stack with no layer, for an unknown cause. So the zero of these shifts is unsure by about that much, and those from the blank were mostly more negative than the measured ones.", "threshold_shift_of_all_cells_V": {"mean": -0.665, "standard_error": 0.073, "cells": 128, "mean_from_the_stack_with_no_layer": -0.4}, "r2SCAN": {"vacuum_step_hafnia_less_silica_eV": -1.131, "slab_gap_eV": 3.868, "highest_filled_state_shares": {"O": 0.88, "Si": 0.0, "Hf": 0.0, "Gd": 0.08, "Ra": 0.03}, "lowest_empty_state_shares": {"O": 0.14, "Si": 0.0, "Hf": 0.86, "Gd": 0.0, "Ra": 0.0}, "threshold_shift_V": -0.796, "largest_force_left_eV_per_angstrom": 0.3, "dopants": {"Gd": {"effective_coordination_number": 4.98, "oxygen_bond_angstrom": 2.288, "share_of_its_oxygens_on_Si": 0.48, "share_of_its_oxygens_on_Hf": 0.43}, "Ra": {"effective_coordination_number": 5.83, "oxygen_bond_angstrom": 2.839, "share_of_its_oxygens_on_Si": 0.29, "share_of_its_oxygens_on_Hf": 0.71}}, "Si_O_Si_bridges": 41, "oxygens_on_one_Si": 14, "O_O_bonds": 0}, "structure_from_the_learned_potentials": {"cell_angstrom": [10.5, 10.5, 29.0], "elements": "O O O O Si O O Si Si Si O O Si O O O O Si Si O O O O O Si Si O Si O O O O O Si Si Si O Si Si Si Si O O O O O O Si O O O O O O O O O O Si Si Si O O Si O O Si O O O Si O O O O O Hf O O Hf O O O O Hf O O O O O O O Hf O Hf O Hf O O Hf O O Hf Hf Hf Hf O Hf Hf O O Hf O O Hf O O O O O O Hf Hf O Hf O O O O O Hf Hf Hf O O Hf O Hf O O Hf O O O Gd O O O Ra O Ra O Gd Gd Gd Gd O O O Gd O O O", "tags": "1011010000011000100100010110010101111111100011011001010111101110100100012111122221221221111122111222111211122112121221212111211212122222122112221111111111111111111", "positions_angstrom": [[2.669, 6.924, 9.86], [8.428, 9.501, 7.165], [1.474, 2.578, 9.111], [1.423, 6.187, 12.587], [6.46, 1.243, 5.689], [7.43, 6.807, 11.462], [7.334, 5.438, 5.406], [0.918, 10.482, 6.203], [5.293, 10.36, 7.934], [8.407, 6.592, 5.864], [3.147, 2.494, 5.772], [9.93, 4.566, 12.601], [6.721, 8.014, 10.724], [2.041, 4.934, 5.742], [6.105, 4.55, 7.656], [6.341, 0.931, 7.281], [4.769, 10.485, 9.505], [0.314, 2.493, 8.016], [7.405, 8.448, 7.861], [2.088, 9.874, 9.663], [0.814, 1.424, 6.925], [8.409, 8.034, 5.034], [5.873, 8.886, 7.472], [4.562, 5.125, 9.97], [0.693, 5.272, 6.61], [5.336, 10.19, 12.344], [5.113, 9.9, 13.917], [3.574, 0.929, 5.817], [9.287, 2.164, 8.409], [5.441, 2.787, 9.535], [3.861, 0.274, 7.293], [5.57, 1.236, 11.87], [2.281, 0.068, 5.305], [0.65, 9.471, 9.008], [8.914, 7.694, 15.309], [0.709, 5.05, 11.726], [2.272, 6.754, 15.33], [1.144, 6.642, 9.37], [9.261, 1.378, 9.874], [3.342, 6.34, 16.461], [3.356, 0.022, 10.382], [7.872, 6.982, 7.356], [10.147, 10.115, 5.254], [5.003, 0.852, 5.019], [6.513, 9.262, 11.761], [0.29, 8.001, 9.531], [0.218, 3.897, 7.274], [6.329, 2.338, 10.872], [2.748, 1.428, 10.992], [9.927, 5.966, 5.839], [1.153, 6.205, 7.837], [5.26, 7.642, 10.069], [7.592, 0.254, 5.028], [4.532, 7.473, 16.186], [3.555, 4.084, 7.782], [7.759, 1.598, 10.454], [4.069, 6.613, 12.157], [6.446, 3.626, 11.833], [1.454, 2.387, 10.707], [6.264, 4.364, 6.024], [4.107, 6.613, 10.527], [9.922, 10.424, 9.505], [0.363, 5.5, 10.205], [4.898, 4.13, 8.696], [10.388, 1.933, 10.97], [6.743, 2.852, 5.574], [3.355, 4.049, 6.157], [1.771, 3.756, 11.506], [0.94, 9.397, 7.407], [4.732, 4.597, 5.468], [8.635, 9.6, 5.556], [7.563, 8.579, 9.455], [4.617, 9.518, 22.166], [0.088, 3.99, 16.024], [8.638, 9.515, 18.371], [5.969, 3.898, 19.57], [7.069, 5.957, 19.76], [7.386, 0.772, 23.926], [2.088, 9.516, 21.96], [0.846, 2.518, 23.548], [7.386, 7.774, 23.937], [10.278, 0.645, 16.485], [7.386, 4.267, 23.932], [4.943, 4.272, 23.974], [4.582, 0.691, 18.638], [4.942, 7.766, 23.977], [4.622, 2.52, 22.161], [0.826, 0.643, 19.988], [2.14, 9.665, 14.958], [5.576, 6.058, 18.251], [0.762, 7.822, 20.144], [3.39, 2.428, 18.322], [6.091, 2.519, 23.554], [9.864, 9.518, 22.169], [0.54, 9.386, 16.024], [3.311, 0.755, 20.32], [7.398, 2.478, 19.909], [4.944, 0.771, 23.977], [7.337, 6.027, 21.976], [6.09, 9.518, 23.558], [7.448, 8.086, 15.834], [3.336, 9.596, 18.301], [9.896, 0.757, 18.552], [0.841, 6.019, 23.55], [2.031, 2.436, 19.82], [1.938, 9.471, 19.814], [8.605, 0.727, 20.342], [3.503, 7.768, 22.445], [6.086, 6.019, 23.558], [8.436, 4.276, 20.252], [8.409, 2.152, 18.198], [8.75, 7.77, 22.459], [6.083, 0.844, 19.95], [7.336, 9.52, 21.972], [4.642, 7.894, 18.552], [4.62, 6.02, 22.158], [10.198, 4.272, 23.979], [6.038, 7.804, 20.023], [2.139, 7.772, 23.924], [8.51, 7.724, 20.303], [9.866, 6.022, 22.164], [1.95, 6.135, 19.813], [7.23, 9.513, 19.82], [0.487, 2.677, 18.587], [3.506, 4.27, 22.442], [5.866, 9.534, 18.154], [3.995, 4.849, 16.448], [2.093, 2.521, 21.96], [5.497, 1.8, 17.204], [2.139, 4.266, 23.917], [5.237, 3.783, 17.7], [3.508, 0.769, 22.443], [8.754, 4.271, 22.457], [10.199, 0.77, 23.977], [9.869, 2.522, 22.165], [0.844, 9.516, 23.55], [3.346, 7.767, 20.244], [8.756, 0.77, 22.454], [2.139, 0.766, 23.914], [2.779, 4.321, 20.239], [9.802, 7.618, 18.684], [2.09, 6.025, 21.964], [10.197, 7.767, 23.981], [7.341, 2.524, 21.971], [6.469, 6.109, 15.978], [3.838, 9.713, 11.746], [8.782, 6.246, 14.593], [8.272, 6.222, 18.187], [7.087, 0.198, 15.782], [2.876, 6.669, 17.998], [2.012, 2.273, 15.801], [9.633, 8.965, 14.595], [3.453, 8.307, 13.993], [9.434, 4.194, 17.781], [0.668, 5.377, 14.522], [4.183, 4.549, 12.928], [10.055, 7.526, 16.532], [0.319, 5.746, 18.766], [0.67, 9.298, 18.113], [7.758, 5.206, 12.741], [6.928, 4.138, 16.795], [5.903, 5.336, 14.036], [2.541, 4.051, 14.154]]}, "structure_after_r2SCAN": {"cell_angstrom": [10.5, 10.5, 29.0], "elements": "O O O O Si O O Si Si Si O O Si O O O O Si Si O O O O O Si Si O Si O O O O O Si Si Si O Si Si Si Si O O O O O O Si O O O O O O O O O O Si Si Si O O Si O O Si O O O Si O O O O O Hf O O Hf O O O O Hf O O O O O O O Hf O Hf O Hf O O Hf O O Hf Hf Hf Hf O Hf Hf O O Hf O O Hf O O O O O O Hf Hf O Hf O O O O O Hf Hf Hf O O Hf O Hf O O Hf O O O Gd O O O Ra O Ra O Gd Gd Gd Gd O O O Gd O O O", "tags": "1011010000011000100100010110010101111111100011011001010111101110100100012111122221221221111122111222111211122112121221212111211212122222122112221111111111111111111", "positions_angstrom": [[2.706, 6.918, 9.854], [8.428, 9.501, 7.165], [1.484, 2.511, 9.1], [1.557, 6.033, 12.597], [6.46, 1.243, 5.689], [7.44, 6.724, 11.404], [7.334, 5.438, 5.406], [0.918, 10.482, 6.203], [5.293, 10.36, 7.934], [8.407, 6.592, 5.864], [3.147, 2.494, 5.772], [10.018, 4.438, 12.511], [6.76, 7.965, 10.698], [2.041, 4.934, 5.742], [6.105, 4.55, 7.656], [6.341, 0.931, 7.281], [4.789, 10.47, 9.499], [0.314, 2.493, 8.016], [7.405, 8.448, 7.861], [2.12, 9.819, 9.661], [0.814, 1.424, 6.925], [8.409, 8.034, 5.034], [5.873, 8.886, 7.472], [4.576, 5.103, 9.973], [0.693, 5.272, 6.61], [5.4, 10.117, 12.335], [5.29, 9.788, 13.905], [3.574, 0.929, 5.817], [9.287, 2.164, 8.409], [5.422, 2.754, 9.502], [3.861, 0.274, 7.293], [5.583, 1.163, 11.827], [2.281, 0.068, 5.305], [0.675, 9.448, 9.011], [9.1, 7.307, 15.295], [0.804, 4.965, 11.694], [2.528, 6.384, 15.346], [1.18, 6.634, 9.371], [9.27, 1.339, 9.855], [3.6, 5.868, 16.433], [3.393, -0.054, 10.4], [7.872, 6.982, 7.356], [10.147, 10.115, 5.254], [5.003, 0.852, 5.019], [6.585, 9.218, 11.719], [0.311, 7.981, 9.54], [0.218, 3.897, 7.274], [6.323, 2.255, 10.817], [2.761, 1.341, 11.01], [9.927, 5.966, 5.839], [1.153, 6.205, 7.837], [5.286, 7.621, 10.047], [7.592, 0.254, 5.028], [4.788, 7.027, 16.242], [3.555, 4.084, 7.782], [7.759, 1.531, 10.408], [4.154, 6.543, 12.152], [6.45, 3.538, 11.772], [1.48, 2.302, 10.692], [6.264, 4.364, 6.024], [4.138, 6.598, 10.529], [9.943, 10.399, 9.481], [0.437, 5.47, 10.199], [4.898, 4.13, 8.696], [10.402, 1.878, 10.961], [6.743, 2.852, 5.574], [3.355, 4.049, 6.157], [1.849, 3.682, 11.431], [0.94, 9.397, 7.407], [4.732, 4.597, 5.468], [8.635, 9.6, 5.556], [7.601, 8.554, 9.443], [4.902, 8.974, 22.055], [0.304, 3.527, 15.928], [8.958, 8.986, 18.321], [6.255, 3.338, 19.443], [7.346, 5.426, 19.673], [7.671, 0.227, 23.814], [2.373, 8.972, 21.848], [1.131, 1.974, 23.437], [7.67, 7.23, 23.826], [10.539, 0.131, 16.443], [7.67, 3.723, 23.821], [5.227, 3.728, 23.863], [4.891, 0.158, 18.549], [5.227, 7.222, 23.866], [4.906, 1.976, 22.05], [1.137, 0.097, 19.88], [2.369, 9.318, 14.914], [5.832, 5.524, 18.226], [1.047, 7.294, 20.051], [3.664, 1.886, 18.227], [6.376, 1.974, 23.443], [10.149, 8.973, 22.058], [0.807, 8.898, 15.963], [3.609, 0.224, 20.22], [7.665, 1.939, 19.814], [5.228, 0.226, 23.866], [7.622, 5.483, 21.865], [6.374, 8.974, 23.446], [7.684, 7.764, 15.88], [3.638, 9.06, 18.233], [10.186, 0.242, 18.49], [1.125, 5.474, 23.439], [2.323, 1.898, 19.708], [2.232, 8.935, 19.713], [8.903, 0.208, 20.252], [3.787, 7.224, 22.334], [6.37, 5.475, 23.446], [8.699, 3.737, 20.171], [8.67, 1.588, 18.103], [9.034, 7.226, 22.348], [6.378, 0.323, 19.869], [7.62, 8.976, 21.861], [4.929, 7.373, 18.513], [4.904, 5.476, 22.046], [10.483, 3.728, 23.868], [6.343, 7.262, 19.964], [2.424, 7.227, 23.812], [8.806, 7.179, 20.212], [10.15, 5.478, 22.053], [2.207, 5.601, 19.731], [7.519, 8.978, 19.726], [0.763, 2.136, 18.503], [3.79, 3.725, 22.331], [6.153, 9.002, 18.14], [4.244, 4.371, 16.374], [2.377, 1.977, 21.848], [5.778, 1.286, 17.133], [2.424, 3.721, 23.806], [5.484, 3.258, 17.593], [3.792, 0.224, 22.332], [9.038, 3.726, 22.346], [10.484, 0.226, 23.866], [10.153, 1.978, 22.054], [1.129, 8.972, 23.438], [3.623, 7.226, 20.176], [9.041, 0.226, 22.343], [2.424, 0.222, 23.802], [3.045, 3.783, 20.134], [10.09, 7.094, 18.604], [2.374, 5.481, 21.853], [10.481, 7.222, 23.87], [7.626, 1.98, 21.86], [6.726, 5.711, 15.956], [3.908, 9.634, 11.74], [8.858, 5.849, 14.619], [8.52, 5.73, 18.098], [7.59, -0.063, 15.748], [3.145, 6.134, 17.978], [2.287, 1.84, 15.725], [9.874, 8.527, 14.548], [3.837, 7.985, 14.079], [9.651, 3.659, 17.676], [0.839, 5.048, 14.536], [4.275, 4.356, 12.804], [10.302, 7.028, 16.442], [0.586, 5.229, 18.675], [0.982, 8.747, 18.022], [7.837, 5.068, 12.646], [7.154, 3.646, 16.682], [5.971, 5.155, 13.976], [2.66, 3.758, 14.032]]}, "run_times": ["melt and quench of 2 cells with the learned potential PET-MAD, 64 runs (163 atoms): 2,218 to 5,334 s each on 4 vCPUs (AMD EPYC, Intel Xeon).", "r²SCAN relaxation in VASP, 128 runs (163 atoms): 1,166 to 4,806 s each on 16 vCPUs (AMD EPYC, Intel Xeon).", "HSE06 single point in VASP, 4 runs (163 atoms): 1,309 to 2,585 s each on 16 vCPUs (AMD EPYC, Intel Xeon)."]}